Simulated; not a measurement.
{"formula": "TiAgAuIn", "space_group": "I-4m2", "property": "relaxed structure and formation energy", "method": {"name": "r²SCAN", "program": "our DFT code", "known_error": "On alloys and other crystals with few anions or none in our tests, it missed measured formation enthalpies by 0.05 eV per atom and volumes by 1.5% on average. Its competing phases and elements may have used any of our builds. Put on one zero, their energies agreed within 0.13 meV per atom in nine of ten, but about one magnetic run in fifty ended in another state."}, "notes": ["A learned potential took the relaxation's first steps, and DFT finished it. No distortion of lower symmetry was looked for, except any that an order of spins or orbitals brings, so the crystal may be unstable against one.", "The values with spin–orbit coupling rest on a further run, with no atom moved and the spins started along c. All the others leave it out. In our tests on six compounds, our DFT code and VASP differed by 0.01 eV per atom on average in the coupling's effect on the formation energy.", "The hull is built from a list of measured and predicted phases of these elements, in the same method. Most of those were relaxed by a learned potential and then loosely by DFT, which in a few left the potential's cell as it was.", "In our tests the cohesive energies of 22 transition metals missed by 0.4 eV per atom on average, and a compound carries its elements' errors in proportion.", "The states at the Fermi level are averaged over about 0.1 eV.", "The formation energy is relative to ω-Ti (lower in r²SCAN than its usual form), fcc Ag, fcc Au and tetragonal In.", "Our list of phases has no other structure of this formula, so none was compared."], "caution": "Some of these results are doubtful; see the notes after them.", "values": {"formation_energy_eV_per_atom": -0.199, "energy_above_hull_meV_per_atom": 93, "cohesive_energy_eV_per_atom": 3.54, "band_gap_eV": 0.0, "states_at_fermi_level_per_eV_per_atom": 0.42, "unenhanced_sommerfeld_coefficient_mJ_per_K2_per_mol_of_atoms": 0.98, "density_g_per_cm3": 10.74, "volume_Å3_per_atom": 18.06, "magnetic_order": "antiferromagnetic", "kind_of_order_is_decided_in_this_method": true, "net_moment_μB_per_formula_unit": 0.0, "formation_energy_with_spin_orbit_eV_per_atom": -0.214, "band_gap_with_spin_orbit_eV": 0.0, "states_at_fermi_level_with_spin_orbit_per_eV_per_atom": 0.42, "dimensions_of_bonding": 3, "is_polar": false, "nearest_neighbours_Å": {"Ag–In": 2.87, "Ti–Ag": 2.87, "Ti–Au": 2.87}, "neighbours": {"Ti": "4 Ag at 2.87 Å, 4 Au at 2.87 Å and 4 In at 3.23 Å", "Ag": "4 Ti at 2.87 Å, 4 In at 2.87 Å and 4 Au at 3.23 Å", "Au": "4 Ti at 2.87 Å, 4 In at 2.87 Å and 4 Ag at 3.23 Å", "In": "4 Ag at 2.87 Å, 4 Au at 2.87 Å and 4 Ti at 3.23 Å"}, "lowest_mixture_of_other_formulas": [{"formula": "Ag7In", "space_group": "Fm-3m", "share_of_atoms": 0.286, "formation_energy_eV_per_atom": -0.032, "structure_is_from": "Alexandria"}, {"formula": "Ti2AuIn", "space_group": "I4/mmm", "share_of_atoms": 0.286, "formation_energy_eV_per_atom": -0.399, "structure_is_from": "our own calculations"}, {"formula": "AuIn2", "space_group": "Fm-3m", "share_of_atoms": 0.214, "formation_energy_eV_per_atom": -0.312, "structure_is_from": "the Materials Project"}, {"formula": "TiAu", "space_group": "Pmma", "share_of_atoms": 0.214, "formation_energy_eV_per_atom": -0.478, "structure_is_from": "the Materials Project"}], "energy_above_that_mixture_meV_per_atom": 93}, "structure": {"cell": {"a": 4.569, "c": 6.923}, "sites": [["Ti", "2a", 0, 0, 0], ["Ag", "2c", 0, 0.5, 0.25], ["Au", "2d", 0, 0.5, 0.75], ["In", "2b", 0, 0, 0.5]], "relaxed_in": "r²SCAN", "before_relaxation": {"source": "a calculated one from the Open Quantum Materials Database", "space_group": "F-43m", "cell": {"a": 6.644}, "sites": [["Ti", "4a", 0, 0, 0], ["Ag", "4c", 0.25, 0.25, 0.25], ["Au", "4d", 0.75, 0.75, 0.75], ["In", "4b", 0.5, 0.5, 0.5]]}}, "notes_on_the_results": {"notes": ["The crystal's relaxation began in space group F-43m with 4 atoms in the primitive cell, and didn't keep that symmetry.", "Only some starts reach its moments, and DFT often gives such a metal moments that the real one lacks, so this one's may not be real."]}, "run_times": {"relaxation_and_ground_state": ["The learned potential PET-MAD, first guess at the structure, which DFT may not use (4 atoms): 15 s on 4 vCPUs (AMD EPYC).", "Our DFT code, r²SCAN single point, 10 runs: from 4 s (4 atoms, 8×8×8 k-mesh, light settings) to 26 s (8 atoms, 640 k-points, spin-polarised) on 4 vCPUs, summing to 94 s.", "Our DFT code, r²SCAN relaxation, 5 runs (4 atoms): from 9 s to 21 s (both of those: 8×8×8 k-mesh, spin-polarised, 4 steps) on 4 vCPUs, summing to 80 s.", "Our DFT code, r²SCAN relaxation, 2 runs (8 atoms, spin-polarised, 5 steps): 13 s (256 k-points) and 22 s (640 k-points) on 16 vCPUs (AMD EPYC).", "Our DFT code, r²SCAN single point with band energies (8 atoms, 640 k-points, bands at 157 k-points, spin-polarised): 44 s on 16 vCPUs (Intel Xeon).", "Our DFT code, r²SCAN single point with density of states (8 atoms, 245 k-points, 1,960-point k-mesh for the density of states, spin-polarised): 19 s on 16 vCPUs (AMD EPYC).", "Our DFT code, r²SCAN+SOC single point with density of states (8 atoms, 245 k-points, 1,960-point k-mesh for the density of states): 71 s on 16 vCPUs (Intel Xeon).", "Together these used 58 vCPU-minutes."]}}